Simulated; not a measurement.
{"formula": "CoB4O7", "space_group": "Cmcm", "property": "dielectric response", "method": {"name": "r²SCAN+U (U = 2.3 eV on Co) finite displacements for the vibrations and the Born charges, by forces and Berry phases, and HSE06 perturbation theory for the electronic permittivity, at 0 K, in its magnetic order and averaged over that order's domains", "program": "dft", "known_error": "In our tests of this method on magnetic insulators in which HSE06 gave a value, most of them with a U, the electronic permittivity was typically 5% from the measured one (12 crystals, whose mean errors reached 10%), and the static one typically 7% (15, many measured at room temperature, whose mean errors reached 21%)."}, "notes": ["Perturbation theory here doesn't take r²SCAN with spin, so the electronic permittivity is HSE06's, on the same structure.", "The indices and the reflectance, at normal incidence, hold well below the gap and above the vibrations, and the polarisability is by Clausius and Mossotti's relation. A single permittivity is a mean over directions, and the single index and the reflectance follow from the mean electronic permittivity. The principal indices are listed lowest first, and the birefringence is their spread.", "Tensors have x along a and y in the plane of a and b, and a Born tensor is that of the atom at its site's listed position, with a row for each direction of the field. An element's sites are numbered in the structure's order.", "The listed frequencies are harmonic, at Γ and transverse, with each degenerate set given once. Stability away from Γ wasn't calculated.", "The remaining notes are on the crystal's structure and ground state.", "A real form can lie above another if it is made at high pressure or temperature. DFT can also misrank two forms, as r²SCAN puts rutile above anatase, and hcp Co above bcc.", "In our tests on oxides, the gap in r²SCAN with a U missed measured ones by 0.5 eV on average, and was about as often too wide as too narrow.", "r²SCAN+U can choose the wrong magnetic order, or give one to a crystal that really has none."], "values": {"static_permittivity": 9.04, "electronic_permittivity": 3.17, "ionic_permittivity": 5.88, "refractive_index": 1.78, "principal_refractive_indices": [1.761, 1.772, 1.804], "birefringence": 0.044, "reflectance_below_the_gap": 0.079, "electronic_polarisability_Å3_per_formula_unit": 9.1, "static_permittivity_tensor": [[7.39, 0, 0], [0, 7.23, 0], [0, 0, 12.5]], "electronic_permittivity_tensor": [[3.14, 0, 0], [0, 3.1, 0], [0, 0, 3.26]], "born_charges_e": [{"site": "Co", "mean": 2.42, "tensor": [[2.46, 0, 0], [0, 2.0, 0], [0, 0, 2.82]]}, {"site": "B1", "mean": 2.59, "tensor": [[2.32, 0, 0], [0, 2.78, -0.13], [0, 0.05, 2.66]]}, {"site": "B2", "mean": 2.55, "tensor": [[2.62, 0.12, 0], [-0.07, 2.54, 0], [0, 0, 2.48]]}, {"site": "O1", "mean": -1.86, "tensor": [[-2.37, 0, 0], [0, -1.84, 0], [0, 0, -1.38]]}, {"site": "O2", "mean": -1.83, "tensor": [[-1.91, -0.57, 0], [-0.49, -1.47, 0], [0, 0, -2.11]]}, {"site": "O3", "mean": -1.79, "tensor": [[-1.54, -0.42, -0.11], [-0.51, -1.96, 0.34], [0, 0.47, -1.87]]}], "infrared_active_frequencies_cm-1": [153, 200, 263, 287, 364, 398, 452, 522, 540, 569, 624, 646, 674, 711, 717, 722, 746, 782, 820, 873, 1016, 1059, 1061, 1062, 1091, 1136, 1186], "permittivity_that_each_adds": [1.99, 0.43, 0.42, 0.01, 0.0, 0.0, 0.05, 0.01, 0.01, 0.12, 0.23, 0.01, 0.22, 0.38, 0.39, 0.04, 0.03, 0.17, 0.14, 0.49, 0.09, 0.27, 0.08, 0.0, 0.02, 0.24, 0.05], "other_optical_frequencies_cm-1": [146, 164, 176, 208, 263, 318, 331, 341, 376, 406, 452, 462, 472, 476, 481, 502, 551, 552, 554, 581, 626, 643, 658, 689, 717, 719, 745, 769, 801, 892, 918, 931, 963, 981, 1013, 1031, 1077, 1118, 1125, 1157, 1158, 1180], "highest_polar_longitudinal_frequency_cm-1": 1347}, "structure": {"cell": {"a": 10.859, "b": 6.474, "c": 5.174}, "sites": [["Co", "4c", 0, 0.2421, 0.25], ["B", "8e", 0.2966, 0, 0], ["B", "8g", 0.1172, 0.808, 0.25], ["O", "4c", 0, 0.9208, 0.25], ["O", "8g", 0.22, 0.9756, 0.25], ["O", "16h", 0.1287, 0.3172, 0.5225]], "relaxed_in": "r²SCAN+U (U = 2.3 eV on Co)", "starting_structure": "a calculated one from the Materials Project"}, "ground_state": {"method": "r²SCAN+U", "program": "dft", "energy_above_hull_meV_per_atom": 24, "magnetic_order": "antiferromagnetic"}, "notes_on_the_results": {"notes": ["Of the 5.88 that the ions add to the mean permittivity, 1.99 comes from the vibration at 153 cm⁻¹ (kinetic energy 52% Co and 44% O) and 0.49 from that at 873 cm⁻¹ (57% O and 43% B). The polar vibrations' mean frequency, weighted by what each adds and taken over inverse squares, is 234 cm⁻¹.", "The lowest optical vibration's kinetic energy is 87% Co, and the highest one's 51% O and 49% B.", "The structure's symmetry forbids piezoelectricity.", "For comparison, the crystal was relaxed again and calculated wholly in PBEsol, with a U of 3.32 eV on Co. Its volume there is 0.3% smaller. That gives a mean electronic permittivity of 3.49 and a static one of 9.05, with the lowest vibration at 145 cm⁻¹. That relaxation, and any run in PBEsol with phonons or Berry phases, count in this record's times, but not in its values.", "The remaining notes are on the crystal's structure and ground state.", "The crystal lies 24 meV per atom above another structure of this formula, one from the Materials Project in space group Pbca."]}, "run_times": {"this_property": ["r²SCAN+U finite-difference Γ-point phonons with their ground state (48 atoms, 32 k-points, spin-polarised): 1.7 h on 16 vCPUs (AMD EPYC).", "r²SCAN+U single point with Berry-phase polarisation, 41 runs (48 atoms, 48 k-points, spin-polarised): 1.8 to 6.3 min each on 16 vCPUs (AMD EPYC), summing to 2.6 h.", "HSE06 single point (48 atoms, 8 k-points, spin-polarised): 4.5 min on 16 vCPUs (AMD EPYC).", "HSE06 DFPT permittivity and Born charges with their ground state (48 atoms, 8 k-points, spin-polarised): 14 min on 32 vCPUs (AMD EPYC).", "PBEsol+U single point, 3 runs (48 atoms, spin-polarised): from 11 s (32 k-points) to 22 s (108 k-points) on 16 vCPUs (AMD EPYC), summing to 45 s.", "PBEsol+U search for the lowest filling of the orbitals (48 atoms, 12 k-points, spin-polarised, light settings): 99 s on 4 vCPUs (AMD EPYC).", "PBEsol+U relaxation (48 atoms, 32 k-points, spin-polarised, 6 steps): 21 s on 16 vCPUs (AMD EPYC).", "PBEsol+U single point with band energies, 3 runs (48 atoms, 108 k-points, spin-polarised): from 21 s (bands at 10 k-points) to 50 s (bands at 74 k-points) on 16 vCPUs (AMD EPYC), summing to 1.7 min.", "PBEsol+U DFPT Γ-point phonons, permittivity and Born charges with their ground state (48 atoms, 30 k-points, spin-polarised): 2.6 h on 16 vCPUs (Intel Xeon).", "Together these used 120 vCPU-hours."]}}